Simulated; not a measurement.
{"formula": "Cs2Pb2S3", "space_group": "P2_1/c", "property": "refractive index and optical absorption", "method": {"name": "r²SCAN+rVV10 by independent particles, moved to HSE06's gap, without excitons, local fields, phonons or spin–orbit coupling", "program": "dft", "known_error": "In our tests on 54 crystals with direct gaps over 1.2 eV, it missed the refractive index measured below the gap by 3% on average, while Abbe numbers were about a quarter too high, and absorption near the edge was often only half the measured."}, "notes": ["If p, d or f levels of Pb form a band edge, spin–orbit coupling mixes them, which can brighten a weak or forbidden transition, though not one that parity forbids, and can shrink the spread between polarisations.", "The onsets share the error of HSE06's gap. In our tests on 56 compounds of Tl, Pb or Bi, HSE06 without spin–orbit coupling missed the measured gap by 0.5 eV on average, and was usually too wide.", "Coordinates of k are in the reciprocal axes of the conventional cell.", "The remaining notes are on the crystal's structure and ground state.", "Without spin–orbit coupling, the gap in r²SCAN+rVV10 of a compound of Pb, Bi or Po can be far wider than the real one, as it is in PbTe and Bi₂Te₃.", "With spin–orbit coupling a gap in r²SCAN+rVV10 is usually too narrow, so it needn't be nearer the real one than the gap without."], "caution": "Some of these results are doubtful; see the notes after them.", "structure": {"cell": {"a": 7.287, "b": 8.378, "c": 8.214, "beta": 100.84}, "sites": [["Cs", "4e", 0.189, 0.1449, 0.387], ["Pb", "4e", 0.3161, 0.661, 0.4783], ["S", "2a", 0, 0, 0], ["S", "4e", 0.4469, 0.032, 0.7694]], "relaxed_in": "r²SCAN+rVV10", "starting_structure": "a calculated one from the Open Quantum Materials Database"}, "values": {"refractive_index_at_long_wavelengths": 2.38, "electronic_permittivity": 5.68, "refractive_index_at_589_nm": 2.68, "refractive_index_at_589_nm_by_polarisation": {"nearly perpendicular to the ab plane": 2.55, "along b": 2.58, "at 5° from a": 2.9}, "birefringence_at_long_wavelengths": 0.209, "birefringence_at_589_nm": 0.354, "abbe_number": null, "onset_of_direct_absorption_at_1_per_μm_eV": 2.33, "onset_above_band_gap_eV": 0.67, "onset_of_direct_absorption_at_10_per_μm_eV": 2.7, "direct_absorption_at_589_nm_per_μm": 0, "efficiency_of_an_ideal_solar_cell_0.5_μm_thick_by_direct_absorption_percent": 10.6}, "ground_state": {"method": "r²SCAN+rVV10", "program": "dft", "energy_above_hull_meV_per_atom": 10, "magnetic_order": "none"}, "notes_on_the_results": {"notes": ["Every transition is moved up by 0.34 eV, which makes the least direct gap 2.23 eV, as in HSE06. The band gap in HSE06 is 1.65 eV, and without phonons nothing is absorbed between the two.", "The transition across r²SCAN+rVV10's least direct gap, at a point near k = (0.06, 0, 0.07), is weak: its Kane energy 2|p|²/m is 0.13 eV, as a mean over polarisations. The first transition at that point whose mean Kane energy is 1 eV or more lies 0.49 eV higher.", "Some polarisation reaches 1 per μm at 2.28 eV, and at 2.54 eV all of them do, a spread of 0.26 eV. The first polarisation lies at 26° from c and the last at 43° from a, 84° apart.", "Up to 9 eV, the mean ε₂, smoothed by 0.1 eV, has peaks of 7.3 at 4.8 eV and 3.9 at 6.7 eV.", "The mean index rises by 0.4178 from 656 to 486 nm, for an Abbe number of 4.0, which doesn't count, since the crystal absorbs at or near those wavelengths.", "Sunlight (AM1.5G) offers 24.0 mA/cm² above the band gap of 1.65 eV, of which a film 500 nm thick on a mirror, with no reflection at its front, absorbs 8.7 by direct transitions. With only the radiative loss of a perfect absorber with that gap, a film's efficiency would be 10.6%. With so indirect a gap a real film also absorbs with a phonon's help, as silicon does, and could be far more efficient.", "Spin–orbit coupling, which is left out, narrows the least direct gap by 0.23 eV, and may move the onsets by as much. The absorption at 589 nm could then be much stronger. A solar cell's efficiency could be far from this one.", "The remaining notes are on the crystal's structure and ground state.", "Another structure of this formula, one from our own calculations in space group C2/c, lies 8 meV per atom below the crystal."]}, "run_times": {"this_property": ["HSE06 single point with band energies (14 atoms, 36 k-points, bands at 5 k-points): 31 s on 32 vCPUs (Intel Xeon).", "r²SCAN+rVV10 single point with independent-particle optics (14 atoms, 36 k-points, 18-point k-mesh for the optics, 148 bands, k·p interpolation between the k-points): 36 s on 4 vCPUs (AMD EPYC).", "r²SCAN+rVV10 single point with independent-particle optics (14 atoms, 36 k-points, 1 k-point for the optics, 29 empty bands): 20 s on 4 vCPUs (AMD EPYC).", "Together these used 20 vCPU-minutes."]}}